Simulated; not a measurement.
{"formula": "TaCoNi6", "space_group": "P4/mmm", "property": "magnetocrystalline anisotropy and orbital moments", "method": {"name": "r²SCAN with spin–orbit coupling, in the projected form, by second variation, summed by tetrahedra", "program": "dft", "known_error": "On 20 ferromagnetic metals in our tests, given their measured structures and orders, it had the measured easy direction for 16 and the anisotropy constant within a factor of two for 10, but another order can reverse its sign. r²SCAN has no unique form for spins that can tilt. On 60 random magnets with small cells, in the DFT code but with smearing, older PAW data and coarser k-meshes, the spin–orbit part in its multicollinear form, which we trust less, differed from the projected form's by a median of 21%, and had the other sign for 6. In the projected form, second variation came within 10% of self-consistent runs for 56 of the 58 of those that had both."}, "notes": ["With so heavy an element, second variation can be a third off a self-consistent result.", "The anisotropy is for 0 K, and includes the dipolar energy. We haven't tested the orbital moments against measurements.", "An element's sites are numbered as they come in the structure.", "The remaining notes are on the crystal's structure and ground state.", "r²SCAN puts the magnetic metals Cr, Fe and Co too low in energy beside many of their compounds, so one that has been made can seem unstable, most of all where that element is among its competing phases.", "r²SCAN can give a metal moments that are too large, or that the real one lacks, and can choose the wrong order."], "structure": {"cell": {"a": 5.067, "c": 3.539}, "sites": [["Ta", "1a", 0, 0, 0], ["Co", "1c", 0.5, 0.5, 0], ["Ni", "2f", 0, 0.5, 0], ["Ni", "4k", 0.2549, 0.2549, 0.5]], "relaxed_in": "r²SCAN", "starting_structure": "a calculated one from the Alexandria database"}, "values": {"anisotropy_constant_MJ_per_m3": -0.7, "anisotropy_energy_meV_per_magnetic_atom": -0.39, "easy_plane_at_right_angles_to": "c", "direction_is_clear_of_the_k_point_error": true, "orbital_moments_μB": {"spins along c": {"Co": 0.066, "Ni1": 0.024, "Ni2": 0.016}, "spins along a": {"Co": 0.082, "Ni1": 0.015, "Ni2": 0.014}}}, "ground_state": {"method": "r²SCAN", "program": "dft", "energy_above_hull_meV_per_atom": 48, "magnetic_order": "antiferromagnetic"}, "notes_on_the_results": {"notes": ["In the calculated order, spins are parallel out to 3.54 Å, and opposed in half of the Co–Co pairs at 5.07 Å and in half at 6.18 Å. The real crystal's pattern can be another.", "Spin–orbit coupling is added to the collinear state by second variation. In r²SCAN the spin moments within atomic spheres are Co ±2.15; Ni1 ±0.28 and 0.00; Ni2 ±0.20 μB.", "The spins lie in the plane at right angles to c. Along c they cost 0.395 meV per magnetic atom more, so K = −0.70 MJ/m³, to within about 0.04 from the k-points and how they are summed. Within the plane, a is easier than b by 0.052 meV per magnetic atom. The order has less symmetry than the crystal, and this is for the domain whose spins are reversed by the shortest step along b and kept by that along a.", "In meV per magnetic atom, the energy along a less that along c is made of −0.361 from spin–orbit coupling in second variation with smearing, −0.040 from removing the smearing and +0.006 from the dipolar fields between the atoms (without a sample's shape). Half the change in each element's spin–orbit energy is Ta −0.001, Co −0.461, Ni +0.104. That splits what two elements cause together equally between them, and would add up to the first part if second order were exact.", "Orbital moments are means over a site's atoms, projected on orthogonalised (Löwdin) atomic orbitals, in second variation, and positive where parallel to the atom's spin.", "The dipolar part is summed over the spin density of the run without spin–orbit coupling. It leaves out each atom's field on itself, taking an atom to be all the points that lie nearest to it.", "In its projected form, r²SCAN sees the spin density only along the direction that is being tested, so a tilt of the spins away from that direction has no exchange field.", "The finest k-mesh has 1,728 points. The directions' energies are summed on it by tetrahedra, which have no smearing but converge more slowly with the k-mesh. The density, the spin and orbital moments and the elements' shares have a Gaussian smearing of 0.1 eV. The PAW data and the cutoff, of 561 eV, are the defaults of the DFT code."]}, "run_times": {"this_property": ["r²SCAN single point (16 atoms, 216 k-points, spin-polarised): 1.7 min on 8 vCPUs (Intel Xeon).", "NumPy and SciPy, dipolar sum over the spin density: 12 s on 8 vCPUs (Intel Xeon).", "r²SCAN single point with force-theorem magnetic anisotropy, continued from the converged state (16 atoms, 216 k-points, 1,728-point k-mesh for the non-self-consistent bands, spin-polarised): 13 min on 8 vCPUs (Intel Xeon).", "Together these used 2.0 vCPU-hours."]}}